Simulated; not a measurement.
{"formula": "Tm2Zn17", "space_group": "R-3m", "property": "relaxed structure and formation energy", "method": {"name": "r²SCAN", "program": "our DFT code", "known_error": "On compounds of trivalent lanthanides with 4f in the core in our tests, it missed measured volumes by 1.5% and five formation enthalpies by 0.1 eV per atom on average. Its competing phases and elements may have used one too. Put on one zero, their energies agreed within 0.13 meV per atom in nine of ten, but about one magnetic run in fifty ended in another state."}, "notes": ["A learned potential took the relaxation's first steps, and DFT finished it. No distortion of lower symmetry was looked for, except any that an order of spins or orbitals brings, so the crystal may be unstable against one.", "The hull is built from a list of measured and predicted phases of these elements, in the same method. Most of those were relaxed by a learned potential and then loosely by DFT, which in a few left the potential's cell as it was.", "The states at the Fermi level are averaged over about 0.1 eV.", "A label such as Zn1 counts that element's sites, in the structure's order.", "The formation energy is relative to hcp Tm (taken without spin, though weak 5d moments would lower that metal by about 25 meV per atom in r²SCAN with 4f frozen) and hcp Zn.", "Tm is calculated as trivalent, with its 4f electrons held in the core, so their moment and levels are left out. Its PAW file is pslibrary's, regenerated with an added f projector that was set by agreement with VASP.", "Holding 4f in the core leaves false steps in formation energy from one lanthanide to the next. The energy above the hull mostly cancels these steps. A frozen 4f shell overstates the lanthanides' contraction."], "structure": {"cell": {"a": 8.806, "c": 12.924}, "sites": [["Tm", "6c", 0, 0, 0.3348], ["Zn", "6c", 0, 0, 0.0997], ["Zn", "9d", 0.5, 0, 0.5], ["Zn", "18f", 0.2978, 0, 0], ["Zn", "18h", 0.1621, 0.8379, 0.486]], "relaxed_in": "r²SCAN", "before_relaxation": {"source": "a measured one from the Crystallography Open Database", "space_group": "R-3m", "cell": {"a": 8.937, "c": 13.109}, "sites": [["Tm", "6c", 0, 0, 0.3349], ["Zn", "6c", 0, 0, 0.1004], ["Zn", "9d", 0.5, 0, 0.5], ["Zn", "18f", 0.2991, 0, 0], ["Zn", "18h", 0.1617, 0.8383, 0.4858]]}}, "values": {"formation_energy_eV_per_atom": -0.264, "energy_above_hull_meV_per_atom": 0, "band_gap_eV": 0.0, "states_at_fermi_level_per_eV_per_atom": 0.21, "unenhanced_sommerfeld_coefficient_mJ_per_K2_per_mol_of_atoms": 0.49, "density_g_per_cm3": 8.32, "volume_Å3_per_atom": 15.23, "magnetic_order_without_4f_moments": "none", "dimensions_of_bonding": 3, "is_polar": false, "nearest_neighbours_Å": {"Zn–Zn": 2.5, "Tm–Zn": 3.04}, "neighbours": {"Tm": "19 Zn at 3.04 to 3.39 Å", "Zn1": "13 Zn at 2.58 to 2.92 Å and 1 Tm at 3.04 Å", "Zn2": "10 Zn (4 at 2.54, 4 at 2.58 and 2 at 2.69 Å) and 2 Tm at 3.34 Å [icosahedron]", "Zn3": "10 Zn at 2.54 to 2.92 Å and 2 Tm at 3.10 Å", "Zn4": "9 Zn at 2.50 to 2.81 Å and 3 Tm (1 at 3.15, 1 at 3.28 and 1 at 3.39 Å) [distorted icosahedron]"}, "lowest_mixture_of_other_formulas": [{"formula": "TmZn12", "space_group": "I4/mmm", "share_of_atoms": 0.684, "formation_energy_eV_per_atom": -0.2, "structure_is_from": "the Materials Project"}, {"formula": "TmZn5", "space_group": "P6/mmm", "share_of_atoms": 0.316, "formation_energy_eV_per_atom": -0.321, "structure_is_by_analogy": true}], "energy_above_that_mixture_meV_per_atom": -26}, "measured": ["Measured at an unlisted temperature: a = 8.937 Å and c = 13.109 Å (Journal of the Less-Common Metals 127, 189, 1987; COD 1522906). The relaxed volume is 4.3% smaller. In the measured cell, the relaxed fractional coordinates put every atom within 0.02 Å of its measured place.", "Measured: volume 15.91 Å³/atom (diffraction)."], "notes_on_the_results": {"notes": ["Another structure of this formula, one from the Materials Project in space group P6_3/mmc, lies 2 meV per atom above the crystal, which counts as a tie, and has nearly the same volume.", "The relaxed crystal is itself among the listed phases, one from the Materials Project, and the Materials Project or the COD lists a sample in its space group.", "No lower state came from starting with parallel spins.", "Its electrons could fill whole bands, but these overlap the next by at least 0.79 eV."]}, "run_times": {"relaxation_and_ground_state": ["Our DFT code, r²SCAN single point, 2 runs (19 atoms): 14 s (112 k-points, light settings) and 18 s (32 k-points, spin-polarised) on 4 vCPUs (AMD EPYC).", "Our DFT code, r²SCAN single point, 3 runs (19 atoms): from 8 s (112 k-points, spin-polarised, light settings) to 14 s (400 k-points) on 16 vCPUs (AMD EPYC), summing to 33 s.", "Our DFT code, r²SCAN relaxation, 2 runs (19 atoms): 15 s (175 k-points, 5 steps) and 22 s (400 k-points, 4 steps) on 16 vCPUs (AMD EPYC).", "Our DFT code, r²SCAN single point with band energies (19 atoms, 175 k-points, bands at 98 k-points): 24 s on 16 vCPUs (AMD EPYC).", "Together these used 27 vCPU-minutes."]}}